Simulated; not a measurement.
{"formula": "Ba3Ir4Zn2", "space_group": "C2/m", "property": "electric field gradients and quadrupole couplings", "method": {"name": "r²SCAN", "program": "dft", "known_error": "These runs use the DFT code's usual PAW data, as the ground state did."}, "notes": ["The gradients are for atoms at rest. Vzz is the tensor's principal value of largest size. A coupling is the size of eQVzz/h, for the isotope's tabulated quadrupole moment Q (Stone, IAEA, INDC(NDS)-0833, 2021). A site's number counts its element's sites in the structure's order.", "Spin–orbit coupling is left out, which can move the gradients at and beside Ir. In our tests it moved some heavy elements' by next to nothing, and Bi's in Bi₂Se₃ by over half.", "The gradients are those of the magnetic state, whose order, uneven filling of the orbitals or slight distortion can give a site a gradient or an asymmetry that the structure's symmetry forbids. Where it makes a site's atoms differ, the largest is given. An NQR line leaves out the hyperfine field of that order, which would split it.", "The remaining notes are on the crystal's structure and ground state.", "The magnetic orders were compared without spin–orbit coupling, which is strong on Ir, and can change which is lowest."], "caution": "Some of these results are doubtful; see the notes after them.", "structure": {"cell": {"a": 11.605, "b": 4.467, "c": 8.795, "beta": 106.39}, "sites": [["Ba", "2a", 0, 0, 0], ["Ba", "4i", 0.3744, 0, 0.6267], ["Ir", "4i", 0.0825, 0, 0.6286], ["Ir", "4i", 0.2347, 0, 0.9223], ["Zn", "4i", 0.3302, 0, 0.2268]], "relaxed_in": "r²SCAN", "starting_structure": "a calculated one from the Alexandria database"}, "values": {"sites": {"Ba1": {"Vzz_1e21_V_per_m2": -23.0, "asymmetry": 0.14, "isotope": "137Ba", "quadrupole_coupling_size_MHz": 131, "highest_NQR_line_MHz": 65.8}, "Ba2": {"Vzz_1e21_V_per_m2": -20.4, "asymmetry": 0.54, "isotope": "137Ba", "quadrupole_coupling_size_MHz": 116, "highest_NQR_line_MHz": 61.0}, "Ir1": {"Vzz_1e21_V_per_m2": -25.9, "asymmetry": 0.63, "Vzz_axis": "towards a neighbouring Ir", "isotope": "191Ir", "quadrupole_coupling_size_MHz": 510, "highest_NQR_line_MHz": 271}, "Ir2": {"Vzz_1e21_V_per_m2": 18.3, "asymmetry": 0.13, "Vzz_axis": "at 81° to its shortest bond (to Ir)", "isotope": "191Ir", "quadrupole_coupling_size_MHz": 360, "highest_NQR_line_MHz": 181}, "Zn": {"Vzz_1e21_V_per_m2": 10.6, "asymmetry": 0.55, "isotope": "67Zn", "quadrupole_coupling_size_MHz": 31.3, "highest_NQR_line_MHz": 8.93}}}, "ground_state": {"method": "r²SCAN", "program": "dft", "energy_above_hull_meV_per_atom": 60, "magnetic_order": "ferromagnetic", "kind_of_order_is_decided_in_this_method": false}, "notes_on_the_results": {"notes": ["By Löwdin's projections in the DFT code, Ir1's d orbitals hold 8.13 electrons, and dxy + dx²−y² − (dxz + dyz)/2 − dz² is +0.39, with z along the axis of Vzz; Ir2's d orbitals hold 8.15 electrons, and dxy + dx²−y² − (dxz + dyz)/2 − dz² is −0.32, with z along the axis of Vzz. These counts move charge from anions to cations, so they compare only between sites with like neighbours, and to about 0.03 electron. A positive imbalance makes Vzz more positive, but uneven p orbitals, which aren't counted, often outweigh it.", "The gradient at Ir1 and Ir2 is less sure than the known error says.", "At Ba1, Ba2 and Zn, a coarser mesh of k-points may change the gradient by up to a quarter, or by 0.04 × 10²¹ V/m² where it is small.", "The remaining notes are on the crystal's structure and ground state.", "The magnetic order is undecided, since the lowest states are too close to rank with confidence. DFT often gives a metal weak moments that the real one lacks, so this one's may not be real.", "Spin–orbit coupling takes the ground state's largest spin moment from 0.35 to 0.21 μB."]}, "run_times": {"this_property": ["r²SCAN single point with electric field gradients (9 atoms, 1,728 k-points, spin-polarised): 3.0 min on 16 vCPUs (Intel Xeon).", "r²SCAN single point with electric field gradients on a coarser k-mesh as a check (9 atoms, 972 k-points, spin-polarised): 78 s on 16 vCPUs (Intel Xeon).", "r²SCAN single point (9 atoms, 480 k-points, spin-polarised): 67 s on 16 vCPUs (AMD EPYC).", "Together these used 86 vCPU-minutes."]}}